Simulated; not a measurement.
{"formula": "Sc6Sn2Ge", "space_group": "P-62m", "property": "optical response and colour of a metal", "method": {"name": "r²SCAN", "program": "dft", "known_error": "In our tests on 21 metals, its reflectance near 633 nm missed the measured one by 4 percentage points in the median, but by 19 to 28 in copper, TiN and AuAl₂, and in an earlier test by 38 in VN."}, "notes": ["The spectrum is that of independent particles, without local fields or spin–orbit coupling. The free electrons' damping isn't calculated, but taken as 0.1 eV. The transitions between bands are smeared by 0.1 eV, and their lifetimes, which would smooth peaks and dips, are left out.", "A reflectance is a flat surface's at normal incidence, and the colour is that of its mirror reflection in daylight. They and ε are means over polarisations. The film is free-standing and has that mean ε, and the sunlight is AM1.5G. The sphere is far smaller than the wavelength, and a value for a range is a mean over photon energy.", "These are the figures of the magnetic order that is given, and can change much with that order. The plasma energy and colour can be far off if the moments are false.", "The lowest plasmon is taken as the first energy at which ε₁ rises through zero with an ε₂ under 2, or under 5 if that zero is sharp. The strongest peak of energy loss can lie far higher. Over 8 eV ε₁ often grazes zero, so the plasmon can be many eV wide, and another zero could have counted. Its energy hasn't been tested against measurement.", "The remaining notes are on the crystal's structure and ground state.", "r²SCAN can give a metal moments that are too large, or that the real one lacks, and can choose the wrong order."], "structure": {"cell": {"a": 7.658, "c": 4.045}, "sites": [["Sc", "3f", 0.2448, 0, 0], ["Sc", "3g", 0.597, 0, 0.5], ["Sn", "2c", "1/3", "2/3", 0], ["Ge", "1b", 0, 0, 0.5]], "relaxed_in": "r²SCAN", "starting_structure": "a calculated one from the Alexandria database"}, "values": {"unscreened_plasma_energy_of_free_electrons_eV": 1.64, "least_unscreened_plasma_energy_over_polarisations_eV": 1.1, "polarisation_of_plasmon_and_onset": "along c", "lowest_plasmon_eV": 14.51, "interband_onset_eV": null, "reflectance_percent": {"450 nm": 47, "550 nm": 47, "633 nm": 48, "650 nm": 49}, "permittivity_at_633_nm": {"ε1": 4.5, "ε2": 18}, "interband_ε2": {"0.5 eV": 31, "0.75 eV": 21, "1 eV": 16, "1.25 eV": 15, "1.5 eV": 17, "2 eV": 17, "3 eV": 11, "5 eV": 9.1}, "colour_CIELAB": {"L*": 74, "a*": 0, "b*": 1, "C*": 1}, "sunlight_absorbed_by_an_opaque_piece_percent": 53, "daylight_through_a_10_nm_film_percent": 27, "width_of_hyperbolic_range_eV": 0.0, "absorption_of_a_small_sphere_in_water_um2_per_um3": {"400 to 700 nm": 16, "700 to 1350 nm": 4.8}, "mean_interband_ε2_from_800_to_2500_nm": 18}, "ground_state": {"method": "r²SCAN", "program": "dft", "energy_above_hull_meV_per_atom": 10, "magnetic_order": "ferromagnetic"}, "notes_on_the_results": {"notes": ["The free electrons' plasma energy is 1.64 eV (1.1 across c and 2.4 along c). The plasmon is given for light polarised along c, where the crystal conducts best. That polarisation's ε₁ first rises through zero at 0.74 eV, but with an ε₂ of 16 that is too damped to count as a plasmon. The lowest zero that is sharp, or has little loss, is the plasmon at 14.51 eV.", "Up to 8 eV, the mean ε₂ of the transitions between bands has local peaks of 20 at 1.8 eV and 9.0 at 5.1 eV. For light polarised along c, the ε₂ of the transitions between bands is already over 1 at 0.3 eV, the lowest energy that is looked at, so no onset is given. A clear window, in which it stays under 1 just above the plasmon, is looked for only where the plasmon lies under 5 eV.", "At 633 nm, by axis, ε is 3.7 + 21i across c and 5.9 + 13i along c. Depending on the polarisation, it reflects 52% across c and 41% along c, a contrast of 11 points.", "The absorption of a small sphere of it in water has no strong, clear peak between 0.5 and 5 eV, but rises to 45 μm² per μm³ by 5 eV. The sphere's plasmon needs ε₁ near −3.5 and a small ε₂.", "From 0.3 eV, the lowest energy that is looked at, to 0.73 eV, ε₁ is negative for one polarisation and positive for another, and that is the widest of several such stretches. But to count as hyperbolic it has to be larger in size than ε₂ in both, and no such range is 0.05 eV wide. Within that stretch it comes nearest at 0.57 eV, where ε is 16 + 26i across c and −15 + 23i along c."]}, "run_times": {"this_property": ["r²SCAN single point with independent-particle optics (9 atoms, 588 k-points, 146 bands, k·p interpolation between the k-points, spin-polarised): 4.3 min on 4 vCPUs (AMD EPYC)."]}}